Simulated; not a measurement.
{"formula": "LiYF4", "space_group": "I4_1/a", "property": "electronic permittivity and Born charges", "method": {"name": "HSE06 perturbation theory, with the ions held, on the structure from r²SCAN", "program": "dft", "known_error": "In our tests of HSE06 on 19 crystals without moments, the electronic permittivity was typically 2% from the measured one, and at worst 35% too low."}, "notes": ["The indices and the reflectance, at normal incidence, hold well below the gap and above the vibrations, and the polarisability is by Clausius and Mossotti's relation. A single permittivity is a mean over directions, and the single index and the reflectance follow from the mean electronic permittivity. The principal indices are listed lowest first, and the birefringence is their spread.", "Tensors have x along a and y in the plane of a and b, and a Born tensor is that of the atom at its site's listed position, with a row for each direction of the field.", "The structure's stability wasn't tested in HSE06.", "The remaining notes are on the crystal's structure and ground state.", "The gap of a halide in r²SCAN is typically 25 to 35% too narrow, by our tests."], "caution": "The crystal's structure or ground state is in some doubt; see the notes after the results.", "structure": {"origin_choice": 2, "cell": {"a": 5.158, "c": 10.73}, "sites": [["Li", "4a", 0, 0.25, 0.125], ["Y", "4b", 0, 0.25, 0.625], ["F", "16f", 0.1638, 0.0305, 0.794]], "relaxed_in": "r²SCAN", "starting_structure": "a measured one from the Crystallography Open Database"}, "values": {"electronic_permittivity": 2.18, "refractive_index": 1.48, "principal_refractive_indices": [1.466, 1.466, 1.493], "birefringence": 0.027, "reflectance_below_the_gap": 0.037, "electronic_polarisability_Å3_per_formula_unit": 4.8, "electronic_permittivity_tensor": [[2.15, 0, 0], [0, 2.15, 0], [0, 0, 2.23]], "born_charges_e": [{"site": "Li", "mean": 1.1, "tensor": [[1.16, 0.01, 0], [-0.01, 1.16, 0], [0, 0, 0.98]]}, {"site": "Y", "mean": 3.55, "tensor": [[3.4, -0.01, 0], [0.01, 3.4, 0], [0, 0, 3.84]]}, {"site": "F", "mean": -1.16, "tensor": [[-1.24, -0.14, -0.35], [-0.15, -1.04, 0.14], [-0.32, 0.12, -1.21]]}]}, "measured": ["Measured: refractive index 1.477 (single crystal, at 633 nm).", "Measured: refractive index 1.448 (at 1053 nm).", "Measured: refractive index 1.46 (tetragonal, single crystal, average index)."], "ground_state": {"method": "r²SCAN", "program": "dft", "energy_above_hull_meV_per_atom": 0, "magnetic_order": "none"}, "notes_on_the_results": {"notes": ["The remaining notes are on the crystal's structure and ground state.", "Learned potentials relaxed some other structures of this formula and put them higher, and DFT didn't calculate them, so one may still be lower."]}, "run_times": {"this_property": ["HSE06 single point (12 atoms, 16 k-points): 7 s on 16 vCPUs (AMD EPYC).", "HSE06 DFPT permittivity and Born charges with their ground state (12 atoms, 16 k-points, further k-points of its own for the field's response): 18 s on 16 vCPUs (AMD EPYC).", "Together these used 6.7 vCPU-minutes."]}}